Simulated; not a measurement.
{"formula": "CuBeGaSe3", "space_group": "Cm", "property": "effective masses", "method": {"name": "r²SCAN without spin–orbit coupling or phonons, as the bare bands' conductivity masses, averaged over each edge's carriers at 300 K", "program": "The DFT code and BoltzTraP2 26.3.1"}, "notes": ["A carrier's mass is the harmonic mean over directions.", "The distance to the next band is the least at one k-point, among the states within 0.1 eV of the edge.", "Coordinates of k are in the reciprocal axes of the conventional cell.", "The remaining notes are on the crystal's structure and ground state.", "r²SCAN puts Cu's and Ag's filled d levels too high, so such a compound's gap is typically 0.6 to 1.1 eV too narrow, and can close."], "caution": "Some of these results are doubtful; see the notes after them.", "structure": {"cell": {"a": 12.737, "b": 3.84, "c": 5.482, "beta": 115.42}, "sites": [["Cu", "2a", 0, 0, 0], ["Be", "2a", 0.3396, 0, 0.3417], ["Ga", "2a", 0.6694, 0, 0.683], ["Se", "2a", 0.1771, 0, 0.414], ["Se", "2a", 0.4933, 0, 0.7339], ["Se", "2a", 0.8373, 0, 0.1154]], "relaxed_in": "r²SCAN", "starting_structure": "a calculated one, made by putting other elements into a structure from the Materials Project or the Crystallography Open Database and relaxing it with the learned potential PET-OMat"}, "values": {"electron_mass_mₑ": 0.18, "electron_masses_by_direction_mₑ": {"along b": 0.15, "at 30° from a": 0.18, "at 30° from the normal to the ab plane": 0.23}, "electron_density_of_states_mass_mₑ": 0.17, "effective_density_of_conduction_states_at_300_K_per_cm3": 1.8e+18, "conduction_bottom_at": "Γ", "distance_to_the_next_conduction_band_eV": 1.48, "hole_mass_mₑ": 0.75, "hole_masses_by_direction_mₑ": {"along b": 0.3, "along c": 1.5, "normal to the bc plane": 32}, "hole_density_of_states_mass_mₑ": 2.4, "effective_density_of_valence_states_at_300_K_per_cm3": 9.5e+19, "valence_top_at": "zone-boundary point k = (1, 0, 0)", "distance_to_the_next_valence_band_eV": 0.4}, "ground_state": {"method": "r²SCAN", "program": "dft", "energy_above_hull_meV_per_atom": 27, "magnetic_order": "none"}, "notes_on_the_results": {"notes": ["The gap of these bands, 1.03 eV, is well under HSE06's with spin–orbit coupling, 1.79, so a light band's mass is probably too light."], "on_the_method": {"known_error": "These bands' gap is far from HSE06's, which our tests don't cover, and a light band's mass can then be off by a factor of two or more."}}, "run_times": {"this_property": ["r²SCAN single point with band energies, 3 runs (6 atoms, 72 k-points): from 14 s (bands at 121 k-points) to 28 s (bands at 286 k-points) on 4 vCPUs (AMD EPYC), summing to 61 s.", "r²SCAN single point with band energies, 2 runs (6 atoms, 72 k-points, bands at 320 k-points): 12 to 16 s each on 16 vCPUs.", "BoltzTraP2, band interpolation and Boltzmann transport (6 atoms, 3 bands, 625 irreducible k-points): 7 s on 4 vCPUs (Intel Xeon).", "Together these used 12 vCPU-minutes."]}}